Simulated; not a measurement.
{"formula": "Mn2Pd3Pt", "space_group": "Cmmm", "property": "optical response and colour of a metal", "method": {"name": "r²SCAN", "program": "dft", "known_error": "In our tests on 21 metals, its reflectance near 633 nm missed the measured one by 4 percentage points in the median, but by 19 to 28 in copper, TiN and AuAl₂, and in an earlier test by 38 in VN."}, "notes": ["The spectrum is that of independent particles, without local fields or spin–orbit coupling. The free electrons' damping isn't calculated, but taken as 0.1 eV. The transitions between bands are smeared by 0.1 eV, and their lifetimes, which would smooth peaks and dips, are left out.", "A reflectance is a flat surface's at normal incidence, and the colour is that of its mirror reflection in daylight. They and ε are means over polarisations. The film is free-standing and has that mean ε, and the sunlight is AM1.5G. The sphere is far smaller than the wavelength, and a value for a range is a mean over photon energy.", "These are the figures of the magnetic order that is given, and can change much with that order. The plasma energy and colour can be far off if the moments are false.", "The lowest plasmon is taken as the first energy at which ε₁ rises through zero with an ε₂ under 2, or under 5 if that zero is sharp.", "The remaining notes are on the crystal's structure and ground state.", "r²SCAN can give a metal moments that are too large, or that the real one lacks, and can choose the wrong order.", "r²SCAN's large moments on Mn made several metals' volumes over 5% too large in our tests."], "structure": {"cell": {"a": 3.938, "b": 11.841, "c": 3.83}, "sites": [["Mn", "4i", 0, 0.3389, 0], ["Pd", "2c", 0.5, 0, 0.5], ["Pd", "4j", 0, 0.1695, 0.5], ["Pt", "2a", 0, 0, 0]], "relaxed_in": "r²SCAN", "starting_structure": "a calculated one from the Alexandria database"}, "values": {"unscreened_plasma_energy_of_free_electrons_eV": 4.61, "least_unscreened_plasma_energy_over_polarisations_eV": 3.87, "polarisation_of_plasmon_and_onset": "along a", "lowest_plasmon_eV": null, "interband_onset_eV": null, "reflectance_percent": {"450 nm": 61, "550 nm": 59, "633 nm": 58, "650 nm": 58}, "permittivity_at_633_nm": {"ε1": 1.0, "ε2": 28}, "interband_ε2": {"0.5 eV": 53, "0.75 eV": 35, "1 eV": 38, "1.25 eV": 30, "1.5 eV": 27, "2 eV": 27, "3 eV": 15, "5 eV": 5.5}, "colour_CIELAB": {"L*": 82, "a*": 0, "b*": -1, "C*": 1}, "sunlight_absorbed_by_an_opaque_piece_percent": 38, "daylight_through_a_10_nm_film_percent": 16, "width_of_hyperbolic_range_eV": 0.0, "absorption_of_a_small_sphere_in_water_um2_per_um3": {"400 to 700 nm": 12, "700 to 1350 nm": 4.6}, "mean_interband_ε2_from_800_to_2500_nm": 35}, "ground_state": {"method": "r²SCAN", "program": "dft", "energy_above_hull_meV_per_atom": 27, "magnetic_order": "antiferromagnetic"}, "notes_on_the_results": {"notes": ["The free electrons' plasma energy is 4.61 eV (5.2 along a, 3.9 along b and 4.6 along c). The plasmon is given for light polarised along a, where the crystal conducts best. That polarisation's ε₁ first rises through zero at 1.32 eV, but with an ε₂ of 26 that is too damped to count as a plasmon. That polarisation has no plasmon up to 24 eV.", "For light polarised along a, the ε₂ of the transitions between bands is already over 1 at 0.3 eV, the lowest energy that is looked at, so no onset is given.", "At 633 nm, by axis, ε is −3.3 + 28i along a, 5.4 + 29i along b and 0.91 + 26i along c. Depending on the polarisation, it reflects 61% along a, 57% along b and 57% along c, a contrast of 4 points.", "The absorption of a small sphere of it in water has no strong, clear peak between 0.5 and 5 eV, but rises to 97 μm² per μm³ by 5 eV. The sphere's plasmon needs ε₁ near −3.5 and a small ε₂.", "From 0.77 eV to 1.60 eV, ε₁ is negative for one polarisation and positive for another, and that is the widest of several such stretches. But to count as hyperbolic it has to be larger in size than ε₂ in both, and no such range is 0.05 eV wide. Within that stretch it comes nearest at 0.92 eV, where ε is −12 + 36i along a, 10 + 37i along b and −8.8 + 47i along c."]}, "run_times": {"this_property": ["r²SCAN single point with independent-particle optics (6 atoms, 972 k-points, 110 bands, k·p interpolation between the k-points, spin-polarised): 5.2 min on 4 vCPUs (Intel Xeon)."]}}